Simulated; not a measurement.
{"material": "amorphous Sb₃₄Ge₂₄As₁₁Te₃₁", "family": "selector and phase-change alloys", "design": {"base": "Sb", "second": "Te", "second_percent": 31, "third": "Ge", "third_percent": 24, "fourth": "As", "fourth_percent": 11}, "nominal_atomic_percent": {"As": 11.0, "Ge": 24.0, "Sb": 34.0, "Te": 31.0}, "method": "One cell of this glass, which learned potentials quenched from the melt and DFT then relaxed. One cell's values scatter about the glass's. The melts were cooled under a load, which was chosen to bring six trial glasses near their measured densities. So fast a quench leaves more disorder than a real glass has, and the composition may really crystallise or unmix. VASP then calculated the cells in r²SCAN+rVV10 at one k-point, without spin. A cell counts as relaxed if no force is over 0.15 eV/Å. A learned potential proposes how the ions follow a strain or a field, and directions in which it slides are pinned. That can leave one cell's modulus a fifth too high. The moduli are Voigt's averages, an upper bound. Neighbours are counted within 0.4 Å of the sum of their covalent radii but not across four-membered rings, and their means are over the atoms. The mean bond length averages each kind of bond's median. The formation energy is from the elements' crystals and molecules, whose runs had their own cutoff and k-meshes, with no correction. The electrons' responses are plain r²SCAN's. The spectrum is of independent electrons on a finer mesh, with the empty bands raised by HSE06's shift. Tauc's line is fitted where α is 100,000 to 400,000 per cm. The index is at 1550 nm, from that spectrum alone. The index leaves out the defects' absorption, below the Tauc gap or under 0.25 eV in r²SCAN. A nearly gapless cell's index can be a fifth from the others'.", "check_against_measurements": {"summary": "Against measurements on chalcogenide films and glasses, this method's mean error, and its root-mean-square error in a change, were: density 3% low and 4% (32 cases, and 1 with no value); Young's modulus 14% low and 20% (32 cases); index 7% high and 11% (18 cases); dielectric constant κ 4% high and 24% (8 cases, and 2 with no value); Tauc gap 22% low and 29% (27 cases). Over amorphous materials of all sorts, they were 1% high and 2% for 50 bond lengths, and 1% high and 13% for 53 coordination numbers. Between like materials the Tauc gap did no better than predicting no change. There were too few cases to judge dielectric constant κ. No formation energy or thermal conductivity was compared.", "properties": {"density": {"bar": "met", "least_change_taken_as_resolved": "10%"}, "Young's modulus": {"bar": "missed, with an error in a change of 20%, against a bar of 13% and 44% for predicting no change", "least_change_taken_as_resolved": "22%"}, "refractive index": {"bar": "missed, with an error in a change of 11%, against a bar of 3.5% and 22% for predicting no change", "least_change_taken_as_resolved": "13%"}, "mean bond length": {"bar": "missed, with an error in a change of 2.7% among films, against a bar of 2% and 22% for predicting no change", "least_change_taken_as_resolved": "4%"}, "mean coordination number": {"bar": "missed, with an error in a change of 13% (15% among films), against a bar of 10% and 69% for predicting no change", "least_change_taken_as_resolved": "17%"}}, "failed": {"Tauc gap, between like materials": "an error in a change of 29%, against a bar of 9% and 24% for predicting no change"}}, "atoms_in_the_cell": {"As": 11, "Ge": 25, "Sb": 35, "Te": 32}, "density_g_per_cm3": 5.581, "youngs_modulus_gpa": 26.807, "mean_coordination": 3.01, "mean_bond_length_angstrom": 2.711, "formation_energy_ev_per_atom": 0.077, "refractive_index": 4.996, "tauc_gap_ev": 0.487, "bulk_modulus_gpa": 19.905, "shear_modulus_gpa": 10.508, "electronic_dielectric_constant": 18.872, "hse06_gap_between_levels_at_gamma_ev": 0.804, "failures": [], "structure_from_the_learned_potential": {"cubic_cell_side_angstrom": 14.659, "positions_angstrom": {"As": [[14.593, 12.089, 3.507], [2.398, 6.26, 12.663], [11.146, 0.07, 3.31], [13.238, 13.121, 10.202], [0.981, 10.817, 5.321], [14.044, 7.982, 3.094], [4.86, 0.29, 7.21], [1.876, 0.071, 9.011], [13.752, 13.935, 6.46], [7.862, 9.07, 11.082], [2.808, 12.35, 5.96]], "Ge": [[5.372, 7.192, 6.768], [3.947, 8.796, 3.225], [3.295, 7.743, 9.661], [14.218, 13.776, 12.387], [10.259, 8.296, 5.44], [6.162, 9.341, 0.147], [2.634, 5.502, 8.808], [10.908, 6.735, 13.219], [6.374, 8.098, 12.736], [1.202, 3.922, 4.351], [1.38, 14.319, 5.641], [1.553, 0.482, 3.293], [8.047, 9.482, 1.793], [13.259, 5.779, 10.522], [8.98, 1.184, 3.127], [0.219, 5.701, 8.663], [10.583, 12.284, 12.618], [12.489, 1.734, 4.735], [9.866, 8.833, 12.477], [4.353, 7.941, 0.986], [4.52, 6.908, 11.619], [5.258, 5.603, 0.679], [12.145, 7.503, 6.971], [12.571, 12.996, 14.042], [0.591, 6.939, 1.175]], "Sb": [[9.137, 14.355, 14.331], [1.6, 11.46, 1.518], [13.936, 0.602, 8.798], [6.432, 2.46, 7.206], [13.335, 5.576, 5.358], [2.633, 1.684, 6.845], [2.164, 8.399, 14.217], [7.937, 2.299, 13.946], [3.512, 4.173, 13.927], [7.65, 11.65, 11.805], [9.732, 11.741, 8.813], [11.694, 0.56, 0.715], [0.072, 8.14, 7.587], [13.456, 7.252, 12.692], [8.093, 1.277, 9.263], [7.579, 6.816, 8.276], [7.411, 14.001, 2.006], [10.267, 12.934, 6.01], [5.444, 4.342, 11.726], [2.702, 0.507, 11.555], [5.452, 14.365, 4.662], [2.243, 12.117, 8.609], [5.508, 12.694, 10.177], [12.767, 10.336, 2.654], [6.076, 11.603, 5.197], [11.914, 4.182, 0.858], [14.37, 5.003, 14.24], [8.873, 3.521, 1.779], [10.473, 4.117, 12.917], [10.545, 4.095, 8.286], [11.332, 7.01, 1.147], [6.13, 3.929, 2.629], [1.689, 8.123, 4.569], [14.199, 11.492, 7.575], [8.034, 0.739, 5.54]], "Te": [[14.389, 2.277, 2.678], [6.05, 7.685, 4.306], [3.566, 5.315, 6.403], [2.066, 14.136, 0.923], [6.126, 0.542, 11.362], [9.958, 10.184, 0.096], [3.383, 2.276, 3.826], [2.351, 5.709, 2.679], [7.305, 13.039, 8.014], [8.377, 4.022, 10.166], [7.401, 5.885, 13.724], [8.616, 11.645, 3.809], [0.274, 1.613, 12.433], [11.881, 10.548, 5.558], [4.264, 9.317, 7.818], [1.859, 12.5, 12.304], [4.553, 11.3, 2.808], [8.509, 9.338, 7.205], [8.81, 5.342, 6.225], [3.505, 3.299, 9.881], [10.829, 14.103, 10.585], [11.159, 6.928, 9.375], [8.846, 7.002, 2.426], [11.692, 10.177, 11.196], [5.592, 1.663, 0.934], [10.618, 1.321, 7.292], [13.916, 10.79, 14.533], [13.904, 3.67, 7.368], [11.21, 4.122, 4.255], [12.29, 3.358, 10.916], [5.733, 11.731, 13.923], [1.006, 8.807, 10.304]]}}, "structure_relaxed_by_dft": {"cubic_cell_side_angstrom": 14.84, "positions_angstrom": {"As": [[14.77, 12.201, 3.578], [2.375, 6.312, 12.869], [11.296, 0.192, 3.124], [13.524, 13.209, 10.291], [0.988, 10.964, 5.416], [14.264, 8.108, 3.268], [5.045, 0.163, 7.206], [2.048, 14.81, 9.171], [13.995, 14.126, 6.596], [7.883, 9.194, 11.252], [2.862, 12.48, 6.019]], "Ge": [[5.364, 7.221, 6.865], [3.955, 8.816, 3.289], [3.331, 7.871, 9.809], [14.382, 14.011, 12.505], [10.265, 7.681, 5.39], [6.136, 9.47, 0.137], [2.635, 5.602, 8.991], [11.008, 6.94, 13.452], [6.35, 8.223, 12.899], [1.159, 4.064, 4.642], [1.45, 14.483, 5.755], [1.621, 0.605, 3.442], [8.027, 9.747, 1.788], [13.329, 5.937, 10.743], [9.064, 1.216, 3.006], [0.176, 5.755, 8.921], [10.601, 12.531, 12.686], [12.571, 1.791, 4.722], [9.895, 9.02, 12.698], [4.359, 8.004, 1.017], [4.497, 7.01, 11.799], [5.295, 5.675, 0.701], [12.22, 7.726, 7.198], [12.619, 13.303, 14.117], [0.57, 7.004, 1.353]], "Sb": [[9.4, 0.175, 14.143], [1.546, 11.669, 1.5], [14.284, 0.565, 8.996], [6.731, 2.243, 7.079], [13.673, 5.712, 5.44], [2.813, 1.614, 7.001], [2.134, 8.419, 14.484], [8.002, 2.717, 14.141], [3.558, 4.243, 14.096], [7.588, 11.776, 12.0], [10.03, 11.673, 8.658], [11.945, 0.761, 0.599], [0.041, 8.168, 7.792], [13.588, 7.37, 12.955], [8.355, 1.254, 9.276], [7.615, 6.842, 8.337], [7.626, 14.353, 1.525], [10.583, 12.836, 5.941], [5.488, 4.44, 11.929], [2.797, 0.346, 11.756], [5.565, 14.383, 4.653], [2.296, 12.18, 8.659], [5.637, 12.851, 10.14], [12.932, 10.416, 2.769], [6.173, 11.606, 5.24], [11.966, 4.294, 0.872], [14.472, 5.121, 14.543], [8.912, 3.69, 1.893], [10.548, 4.313, 13.133], [10.781, 4.136, 8.448], [11.399, 7.154, 1.244], [6.152, 3.971, 2.684], [1.715, 8.277, 4.747], [14.363, 11.697, 7.702], [8.23, 0.451, 5.415]], "Te": [[14.634, 2.419, 2.866], [6.028, 7.632, 4.357], [3.443, 5.444, 6.521], [2.139, 14.374, 1.106], [6.098, 0.606, 11.206], [9.991, 10.405, 0.101], [3.505, 2.316, 4.069], [2.337, 5.716, 2.816], [7.57, 13.0, 8.063], [8.434, 3.995, 10.166], [7.453, 6.09, 13.98], [8.752, 11.627, 3.981], [0.378, 1.68, 12.393], [12.184, 10.378, 5.658], [4.413, 9.412, 7.992], [1.747, 12.595, 12.53], [4.537, 11.34, 2.912], [8.623, 9.143, 6.97], [8.92, 5.344, 6.312], [3.678, 3.42, 9.964], [11.018, 14.027, 10.337], [11.208, 7.091, 9.673], [8.858, 7.238, 2.479], [11.807, 10.34, 11.525], [5.671, 1.633, 0.944], [10.798, 1.494, 7.403], [14.003, 11.131, 14.746], [14.047, 3.767, 7.531], [11.548, 4.341, 4.238], [12.41, 3.472, 11.164], [5.546, 11.802, 13.99], [0.998, 8.98, 10.387]]}}, "run_times": ["melt and quench on a learned NEP in LAMMPS, and an anneal on PET-MAD-S 1.6, 6 runs (97 to 103 atoms): 742 to 924 s each on 4 vCPUs (AMD EPYC, Intel Xeon).", "r²SCAN+rVV10 relaxation in VASP, 6 runs (97 to 103 atoms): 680 to 1,722 s each on 16 vCPUs (AMD EPYC, Intel Xeon).", "r²SCAN response to a field in VASP, with no result, 3 runs: 75 to 87 s each on 16 vCPUs (AMD EPYC, Intel Xeon).", "r²SCAN+rVV10 elastic constants in VASP, 6 runs (97 to 103 atoms): 639 to 1,119 s each on 16 vCPUs (AMD EPYC, Intel Xeon).", "HSE06 levels in VASP, 4 runs (97 to 103 atoms): 90 to 231 s each on 16 vCPUs (AMD EPYC, Intel Xeon).", "r²SCAN optical spectrum in VASP, 4 runs (97 to 103 atoms): 385 to 711 s each on 16 vCPUs (AMD EPYC, Intel Xeon).", "r²SCAN response to a field in VASP (103 atoms): 4,588 s on 16 vCPUs (AMD EPYC).", "r²SCAN+rVV10 force constants in VASP (103 atoms): 637 s on 16 vCPUs (Intel Xeon)."]}